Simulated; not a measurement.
{"formula": "WC", "space_group": "P-6m2", "property": "sound speeds, the Debye temperature, and rough estimates of the thermal conductivity", "method": {"name": "Christoffel's equation for sound, starting from the crystal as relaxed in r²SCAN", "program": "dft", "run_in": "r²SCAN", "by_quantity": ["Debye temperature, longitudinal speed of sound, transverse speed of sound: r²SCAN, from the elastic constants"], "in_general": "The elastic constants, from strained cells in the ground state's own method, give the speeds and the Debye temperature. Cahill's model gives the conductivity of a glass, and Slack's formula a rough one for the crystal, with no scattering calculated and the anharmonicity guessed from Poisson's ratio. In our test on 51 measured crystals, with r²SCAN's elastic constants, Slack's was typically off by a factor of 2.6, either way. The ground state's own program gives the stresses. Our own scripts fit the elastic constants to them, and apply the published formulas."}, "structure": {"cell": {"a": 2.912, "c": 2.836}, "sites": [["W", "1a", 0, 0, 0], ["C", "1d", "1/3", "2/3", 0.5]], "relaxed_in": "r²SCAN", "starting_structure": "a measured one from the Crystallography Open Database"}, "values": {"longitudinal_sound_speed_of_a_polycrystal_in_km/s": 7.16, "shear_sound_speed_of_a_polycrystal_in_km/s": 4.36, "Debye_mean_of_the_sound_speeds_in_km/s": 4.8, "highest_sound_speed_in_any_direction_in_km/s": 8.0, "lowest_sound_speed_in_any_direction_in_km/s": 3.98, "acoustic_impedance_of_a_polycrystal_in_MRayl": 111.8, "Debye_temperature_from_the_elastic_constants_in_K": 654, "least_lattice_thermal_conductivity_at_300_K_by_Cahill's_model_in_W/(m_K)": 1.44, "lattice_thermal_conductivity_at_300_K_by_Slack's_formula_in_W/(m_K)": null}, "notes_on_the_results": {"notes": ["Sound, from the elastic constants by the DFT code's r²SCAN: in a polycrystal 7.16 km/s lengthwise and 4.36 in shear, from a bulk modulus of 405 GPa, a shear modulus of 297 GPa and a density of 15.61 g/cm³. Its acoustic impedance is 111.8 MRayl.", "The three waves' speeds in km/s are 6.87, 4.49 and 3.98 along a; 8.00, 4.49 and 4.49 along c. Over all directions they range from 3.98 to 8.00.", "Debye temperature: 654 K, from a mean speed of 4.80 km/s, which is over the single crystal's directions and weights the slowest waves most.", "Cahill's model gives 1.44 W/(m K) at 300 K for the conductivity that its lattice would have as a glass, which is roughly the least that it could have.", "In r²SCAN it is a metal, whose electrons carry and scatter heat, so Slack's estimate is left out."]}, "run_times": {"this_calculation": ["r²SCAN relaxation in a fixed cell for the elastic constants, 4 runs (2 atoms, 22,736 k-points): from 30 s (1 step) to 2.7 min (4 steps) on 16 vCPUs (Intel Xeon), summing to 5.9 min."]}}